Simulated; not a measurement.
{"formula": "Ba3CoRu2O9", "space_group": "Cmcm", "property": "band gap and magnetic moments under pressure", "method": {"name": "r²SCAN+U (U = 2.3 eV on Co), from cells of slightly less and more volume with the shape and atoms relaxed, at 0 K", "program": "dft", "known_error": "In our tests of r²SCAN on nine mostly stiff crystals without moments, the gap's dE/d ln V was on average 1.0 eV from the measured one and its dE/dP 7 meV per GPa, though a soft crystal's error per GPa can be many times that, and those tests say nothing of a magnet's slopes."}, "notes": ["The remaining notes are on the crystal's structure and ground state.", "The crystal's structure is within 0.1 Å of space group P6_3/mmc.", "r²SCAN+U can choose the wrong magnetic order, or give one to a crystal that really has none.", "With a U, an order of the d orbitals can distort a crystal far more than it really does."], "caution": "The crystal's structure or ground state is in some doubt; see the notes after the results.", "structure": {"cell": {"a": 5.778, "b": 9.979, "c": 14.2}, "sites": [["Ba", "4c", 0, 0.0026, 0.25], ["Ba", "8f", 0, 0.3352, 0.0892], ["Co", "4a", 0, 0, 0], ["Ru", "8f", 0, 0.331, 0.6543], ["O", "4c", 0, 0.5184, 0.25], ["O", "8f", 0, 0.1671, 0.5855], ["O", "8g", 0.2266, 0.7435, 0.25], ["O", "16h", 0.2409, 0.4113, 0.5824]], "relaxed_in": "r²SCAN+U (U = 2.3 eV on Co)", "starting_structure": "a calculated one from the Materials Project"}, "values": {"gap_slope_with_pressure_meV_per_GPa": -17.1, "gap_slope_with_log_volume_eV": 2.03, "least_direct_gap_slope_with_log_volume_eV": 1.94, "log_moment_slope_with_log_volume": 0.23, "hydrostatic_bulk_modulus_GPa": 119}, "ground_state": {"method": "r²SCAN+U", "program": "dft", "energy_above_hull_meV_per_atom": 0, "band_gap_eV": 1.26, "magnetic_order": "antiferromagnetic"}, "notes_on_the_results": {"notes": ["With 2% less and more volume (steps of 0.02 in ln V), and the shape and atoms relaxed, in the same magnetic order, the pressure changes by +2.48 and −2.26 GPa, which is a bulk modulus of 119 GPa. Each 1% of volume changes a by 0.35%, b by 0.33% and c by 0.32%.", "The r²SCAN+U gap changes by −41 meV when squeezed and by +41 meV when stretched, so dE/d ln V is 2.03 eV and dE/dP is −17.1 meV per GPa.", "The least direct gap changes by −38 meV when squeezed and by +39 meV when stretched, so its dE/d ln V is 1.94 eV and its dE/dP is −16.3 meV per GPa.", "The integral of the spin density's size, which is 0.56 μB per atom, changes by −0.50% when squeezed and by +0.43% when stretched, so d ln m/d ln V is 0.23.", "The remaining notes are on the crystal's structure and ground state.", "The crystal's relaxation began in space group P6_3/mmc with 30 atoms in the primitive cell, and didn't keep that symmetry.", "The crystal has moments on Ru, which has no U, and in our tests on such compounds the gap in r²SCAN+U was typically a third of HSE06's.", "The ground state leaves out spin–orbit coupling, which is strong on Ru, and can change or remove the moments, and with them the order and any gap."]}, "run_times": {"this_property": ["r²SCAN+U relaxation in a fixed cell, 6 runs (60 atoms, 48 k-points, spin-polarised): from 76 s (3 steps) to 2.9 min (5 steps) on 16 vCPUs (AMD EPYC), summing to 12 min.", "r²SCAN+U single point with band energies, 3 runs (60 atoms, 48 k-points, spin-polarised): from 1.7 min (bands at 37 k-points) to 3.6 min (bands at 36 k-points) on 16 vCPUs, summing to 7.1 min.", "Together these used 5.1 vCPU-hours."]}}